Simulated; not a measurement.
{"formula": "Tl2CuBr4", "space_group": "P4/mmm", "property": "altermagnetism and spin splitting", "method": {"name": "r²SCAN+U+rVV10 (U = 3 eV on Cu)", "program": "dft", "known_error": "Its classing of a given order agreed with a second analysis for all 137 antiferromagnets in our tests, so it is as sure as the calculated order and structure."}, "notes": ["The values leave out spin–orbit coupling.", "The remaining notes are on the crystal's structure and ground state.", "A non-collinear magnetic order, of which none was calculated, may be lower.", "In our tests on five chlorides and bromides, the gap in r²SCAN with a U was up to 1.5 eV too narrow.", "r²SCAN+U+rVV10 can choose the wrong magnetic order, or give one to a crystal that really has none.", "Where Cu is beyond divalent, the gap and the moments can be false: r²SCAN with a U gave both to LaCuO₃, whose films are paramagnetic metals (Wang et al., arXiv:2504.07369, 2025)."], "structure": {"cell": {"a": 7.419, "c": 4.233}, "sites": [["Tl", "2e", 0, 0.5, 0.5], ["Cu", "1a", 0, 0, 0], ["Br", "4j", 0.2311, 0.2311, 0]], "relaxed_in": "r²SCAN+U+rVV10 (U = 3 eV on Cu)", "starting_structure": "a calculated one, made by putting other elements into a structure from the Materials Project or the Crystallography Open Database and relaxing it with the learned potential PET-OMat"}, "values": {"is_altermagnet": false, "largest_spin_moment_within_a_sphere_μB": 0.44}, "ground_state": {"method": "r²SCAN+U+rVV10", "program": "dft", "energy_above_hull_meV_per_atom": 43, "magnetic_order": "antiferromagnetic"}, "notes_on_the_results": {"notes": ["In the calculated order, spins are opposed in all of the Cu–Cu pairs at 4.23 Å. The real crystal's pattern can be another.", "It isn't an altermagnet, since a translation takes one spin's atoms to the other's, which makes the two spins' bands the same at every k-point. None of the orders that were searched is one."]}}